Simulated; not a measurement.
{"formula": "CoPt3", "space_group": "Pm-3m", "property": "the elastic constants, and the bulk, shear and Young's moduli, in a hybrid", "method": {"name": "small strains in a hybrid, starting from the crystal as relaxed in HSEsol", "program": "dft", "run_in": "HSEsol", "in_general": "The crystal is strained slightly along each independent direction, in the hybrid that relaxed it and its own magnetic order. Each cell's atoms are relaxed on a coarse k-mesh, and r²SCAN's change of stress on a fine one corrects for that, except in a magnetic or correlated insulator, or where a strain nearly closes r²SCAN's gap. The moduli are Hill's means at 0 K. The DFT code relaxes the crystal and each strained cell's atoms, and gives the stresses. Our own scripts combine them and fit the constants.", "caveats": ["Those differ slightly, which adds to the error of any difference between the runs, and can by itself fail a check."]}, "caution": "Some of these results are doubtful; see the notes after them.", "values": {"bulk_modulus_in_GPa": 252, "shear_modulus_in_GPa": 99, "Young's_modulus_in_GPa": 264}, "structure": {"cell": {"a": 3.848}, "sites": [["Co", "1a", 0, 0, 0], ["Pt", "3c", 0, 0.5, 0.5]], "relaxed_in": "HSEsol", "starting_structure": "a measured one from the Crystallography Open Database"}, "notes_on_the_results": {"notes": ["The DFT code strained the relaxed crystal in HSEsol. Its largest moment is 2.48 μB. Its stresses are corrected for a coarse k-mesh by runs of r²SCAN. r²SCAN has next to no gap there, so that correction is rough. HSE06 is poor for d metals. In a magnetic alloy or element, HSEsol has several states of the d orbitals, and one of lower symmetry may lie below this one. In our tests in HSE06 one did in four of eight such metals, by 0.04 to 0.21 eV per atom.", "Elastic constants in GPa (atoms relaxed under strains of about 2%): C₁₁ = 343, C₁₂ = 207, C₄₄ = 128.", "A polycrystal, by Hill's mean: bulk modulus 252 GPa, shear modulus 99.5 GPa, Young's modulus 264 GPa, Poisson's ratio 0.33.", "With 686 k-points on the coarse mesh in place of 500, the bulk and shear moduli are 254 and 100 GPa, and single strains' stiffnesses move by up to 1%.", "Held at the hybrid's lattice and not its own, and with its atoms relaxed, r²SCAN gives a bulk modulus of 266 GPa and a shear modulus of 104 GPa."], "on_the_method": {"caveats": ["The DFT code strained the relaxed crystal in HSEsol. Its largest moment is 2.48 μB. Its stresses are corrected for a coarse k-mesh by runs of r²SCAN.", "With 686 k-points on the coarse mesh in place of 500, the bulk and shear moduli are 254 and 100 GPa, and single strains' stiffnesses move by up to 1%.", "r²SCAN has next to no gap there, so that correction is rough. HSE06 is poor for d metals. In a magnetic alloy or element, HSEsol has several states of the d orbitals, and one of lower symmetry may lie below this one. In our tests in HSE06 one did in four of eight such metals, by 0.04 to 0.21 eV per atom."]}}, "run_times": {"this_calculation": ["r²SCAN relaxation in a fixed cell for the elastic constants, 3 runs (4 atoms, 19×19×19 k-mesh, spin-polarised, 1 step): 23 s to 1.9 min each on 16 vCPUs (Intel Xeon), summing to 4.0 min.", "HSEsol relaxation in a fixed cell for the elastic constants, 3 runs (4 atoms, 500 k-points, spin-polarised, 1 step): 74 s to 8.7 min each on 16 vCPUs, summing to 13 min.", "r²SCAN single point for the elastic constants, 5 runs (4 atoms, spin-polarised): from 13 s (500 k-points) to 33 s (686 k-points) on 4 vCPUs (Intel Xeon), summing to 2.2 min.", "r²SCAN single point for the elastic constants (4 atoms, 19×19×19 k-mesh, spin-polarised): 73 s on 4 vCPUs (Intel Xeon).", "r²SCAN single point for the elastic constants, 2 runs (4 atoms, 19×19×19 k-mesh, spin-polarised): 91 to 95 s each on 16 vCPUs (AMD EPYC).", "HSEsol single point for the elastic constants, 2 runs (4 atoms, 686 k-points, spin-polarised): 2.9 to 4.4 min each on 16 vCPUs (AMD EPYC).", "Together these used 7.5 vCPU-hours."]}}